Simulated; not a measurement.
{"formula": "Cu2CdSnTe2Se2", "space_group": "Fmm2", "property": "lattice thermal conductivity", "of": {"temperature_K": 300}, "method": {"name": "the phonons' Boltzmann equation with three-phonon, four-phonon and isotope scattering but none by electrons, and wave-like tunnelling between branches, on forces from r²SCAN+rVV10", "program": "The DFT code, phono3py 4.13 and FourPhonon 1.3, with our own scripts for the force constants", "known_error": "In our test of r²SCAN near 300 K on 44 crystals that are bonded in three dimensions, it lay typically 13% above single crystals' measured values and 50% above polycrystals', and one in ten was off by a factor of 2. None of those was a metal or a magnet, or held hydrogen."}, "notes": ["Te and Se are ordered here on sites with like surroundings, over which a real sample may mix them at random. The conductivity is the ordered model's. Scattering by disorder is left out, so the disordered alloy's may be several times lower, above all where it mixes unlike masses.", "The conductivity is a mean over directions, for the perfect lattice as it is at 0 K, whether or not that survives to this temperature.", "The force constants were fitted to the forces in 178 randomly displaced supercells, without the long-range forces of Born charges, which need a gap.", "The strongest bonds set the cubic forces' share, which says little of a loosely held atom.", "The carriers' medians are weighted by the heat that each mode carries, and that of the free path needn't be the product of the other two. These medians follow whichever modes still carry the heat, so more scattering can raise them.", "Branches are counted from the lowest at each wavevector.", "The phonons' mesh has 1,620 wavevectors, and a listed mode's share of the heat is that of all its equivalent wavevectors together. The modes nearest Γ also stand for the longer waves that the mesh misses, so their shares, and those of the lowest frequencies, depend on the mesh. The four-phonon rates are sampled at random, so the lifetime and share of a mode that is scattered mostly that way can be far off.", "Tunnelling between branches is in the conductivity, and is left out of the shares of the heat and of the medians.", "The heat capacity and the diffusivity too are the vibrations' alone.", "The supercells' electrons are smeared by 0.2 eV, which weakens any anomaly that comes from the Fermi surface.", "Wavevectors q are in the reciprocal axes of the conventional cell.", "The values leave out spin–orbit coupling.", "The remaining notes are on the crystal's structure and ground state.", "r²SCAN+rVV10 puts Cu's and Ag's filled d levels too high, so such a compound's gap is typically 0.6 to 1.1 eV too narrow, and can close."], "values": {"conductivity_W_per_m_K": 3.9, "conductivity_by_axis_W_per_m_K": {"a": 4.4, "b": 4.1, "c": 3.3}, "isotopically_pure_conductivity_W_per_m_K": 4.0, "conductivity_in_100_nm_grains_W_per_m_K": 2.0, "conductivity_by_axis_within_one_100_nm_grain_W_per_m_K": {"a": 2.4, "b": 2.2, "c": 1.5}, "frequency_below_which_heat_is_carried_in_100_nm_grains_cm-1": {"50%": 35, "90%": 83}, "percent_of_heat_by_the_lowest_three_branches_in_100_nm_grains": 66, "lattice_thermal_diffusivity_mm2_per_s": 2.6, "isochoric_heat_capacity_MJ_per_m3_K": 1.49, "heat_carriers": {"median_free_path_nm": 97, "median_speed_km_per_s": 1.8, "median_lifetime_ps": 51, "percent_of_heat_capacity_that_carries_half_the_heat": 0.6}, "frequency_below_which_heat_is_carried_cm-1": {"50%": 27, "90%": 65}, "percent_of_heat_by_frequency_cm-1": {"0 to 10": 6, "10 to 20": 30, "20 to 30": 22, "30 to 40": 20, "40 to 50": 6, "50 to 60": 4, "60 to 70": 3, "70 to 80": 3, "80 to 90": 2, "over 90": 4}, "percent_of_heat_by_branch": {"1": 31, "2": 32, "3": 18, "4": 1, "5": 2, "6": 2, "7 to 24": 13}, "modes_that_carry_the_most_heat": [{"branch": 3, "at": "q = (0, 0, 1/5)", "equivalent_wavevectors": 2, "frequency_cm-1": 20, "speed_km_per_s": 3.5, "lifetime_ps": 170, "percent_of_heat": 2.8}, {"branch": 2, "at": "q = (0, 1/9, 0)", "equivalent_wavevectors": 2, "frequency_cm-1": 9, "speed_km_per_s": 2.1, "lifetime_ps": 580, "percent_of_heat": 2.6}, {"branch": 3, "at": "q = (1/9, 0, 0)", "equivalent_wavevectors": 2, "frequency_cm-1": 17, "speed_km_per_s": 3.8, "lifetime_ps": 170, "percent_of_heat": 2.5}, {"branch": 3, "at": "q = (1/9, 1/9, 0)", "equivalent_wavevectors": 4, "frequency_cm-1": 21, "speed_km_per_s": 3.5, "lifetime_ps": 96, "percent_of_heat": 2.1}, {"branch": 3, "at": "q = (0, 1/9, 0)", "equivalent_wavevectors": 2, "frequency_cm-1": 17, "speed_km_per_s": 3.9, "lifetime_ps": 120, "percent_of_heat": 1.8}, {"branch": 2, "at": "q = (1/9, 1/9, 1/5)", "equivalent_wavevectors": 8, "frequency_cm-1": 18, "speed_km_per_s": 2.0, "lifetime_ps": 110, "percent_of_heat": 1.8}, {"branch": 1, "at": "q = (1/9, 1/9, 0)", "equivalent_wavevectors": 4, "frequency_cm-1": 13, "speed_km_per_s": 2.0, "lifetime_ps": 240, "percent_of_heat": 1.8}, {"branch": 2, "at": "q = (0, 0, 1/5)", "equivalent_wavevectors": 2, "frequency_cm-1": 12, "speed_km_per_s": 2.1, "lifetime_ps": 290, "percent_of_heat": 1.8}], "heat_capacity_weighted_anharmonic_linewidth_percent_of_frequency": 3.2, "cubic_forces_at_classical_thermal_displacements_percent_of_harmonic": 23, "four_phonon_percent_of_heat_carrying_phonons_scattering": 19, "tunnelling_percent_of_conductivity": 2}, "structure": {"cell": {"a": 8.509, "b": 8.541, "c": 11.839}, "sites": [["Cu", "8b", 0.25, 0.25, 0], ["Cd", "4a", 0, 0, 0.2267], ["Sn", "4a", 0, 0, 0.7333], ["Te", "8c", 0, 0.2505, 0.881], ["Se", "8d", 0.242, 0, 0.5982]], "relaxed_in": "r²SCAN+rVV10", "starting_structure": "a calculated one from the Open Quantum Materials Database"}, "ground_state": {"method": "r²SCAN+rVV10", "program": "dft", "energy_above_hull_meV_per_atom": 32, "magnetic_order": "none"}, "notes_on_the_results": {"notes": ["In r²SCAN+rVV10 the crystal has no gap, or one of under 0.1 eV. Heat that electrons carry, which is most of a good metal's, is left out, and so is their scattering of phonons. In our test, InAs, InSb and black phosphorus, whose calculated gaps are under 0.1 eV, came within 13% of their measured conductivities. Cu, TiC and θ-TaN came within 15% of the lattice's part in published calculations that have that scattering, but W was 4 times as high. Al was about 2 to 3.5 times as high as published even without it. TiN, HfN, TaC and NbC, which were checked for their high values, were 4 to 9 times as high as published lattice parts.", "The conductivity would be 27% higher without four-phonon scattering, and 1% lower in the relaxation-time approximation.", "Our own correction for the longest sound waves, which phono3py's mesh samples poorly, gives 13% of the conductivity.", "The grains' walls are taken to scatter every phonon. The conductivity in grains includes 0.10 W/(m K) of tunnelling, which was calculated again with the walls' scattering added to the modes' widths. The values by axis within one grain include tunnelling.", "By the fitted force constants, the lowest optical mode at Γ is 42 cm⁻¹, moving the atoms mostly along b, with 33% of its kinetic energy on Cu, 25% on Cd, 23% on Se and 17% on Te; and the lowest mode of the waves that double the cell, at the zone-boundary point q = (0, 0, 1), is 32 cm⁻¹, moving the atoms mostly along a, with 44% of its kinetic energy on Te, 28% on Cu and 12% on Cd. Under 40 cm⁻¹ the fit can be off by tens of cm⁻¹, and can hide a weak instability. A mode can be low because its atoms are heavy, so these shares needn't show which atom is held most loosely.", "A separate calculation of its harmonic spectrum, by frozen waves, found no imaginary mode at its own wavevectors."]}, "run_times": {"this_property": ["Drawing of randomly displaced supercells: 1 s on 4 vCPUs (AMD EPYC).", "r²SCAN+rVV10 single point, 182 runs: from 16 s (32 atoms, 16 k-points) to 1.8 min (40 atoms, 60 k-points) on 16 vCPUs (AMD EPYC), summing to 1.8 h.", "phono3py and FourPhonon, phonon Boltzmann transport with three-phonon scattering and randomly sampled four-phonon processes, after a fit of force constants to given forces (8 atoms, 1,620 three-phonon q-points): 9.3 min on 16 vCPUs (AMD EPYC).", "Together these used 31 vCPU-hours."]}}